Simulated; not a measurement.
{"reaction": "AlMe2(NEt2) → AlMe(NEt2) + Me", "what": "Loss of Me from (diethylamido)dimethylaluminium as a radical, in the gas", "ligands": {"Me": "methyl", "NEt2": "diethylamido"}, "about": "Each species is calculated as one uncharged molecule in vacuum, in its lowest form found, whatever its form in a real solid, liquid or vapour. Molecules are chosen to fill series, and some have never been made.", "series": ["Loss of Me from MMe2(NEt2) as a radical, in the gas", "Loss of X from Al(NEt2)X2 as a radical, in the gas", "Loss of Me from AlMe2Z as a radical, in the gas"], "method": {"program": "The DFT code, in Gaussian basis sets, with all electrons and scalar relativity (X2C).", "structures": "Shapes, conformers and spins were searched with the learned potential OrbMol-v2. The lowest few of each spin were then relaxed in PBE0-D3(BJ), which also gave the harmonic vibrations. That used x2c-TZVPPall on C and H, and the energies' basis on other atoms.", "energies": "Single points on those structures, each with a search for lower electronic states, in x2c-TZVPPall (quadruple zeta from K on) with added diffuse functions, and with no counterpoise correction. Open shells are unrestricted, and so is a singlet where that lowers it. Each species has the spin that is lowest in ωB97M-V, which is the main method. ωB97M(2) is a double hybrid.", "CCSD(T)": "On restricted Hartree–Fock orbitals, in x2c-TZVPPall, plus MP2's change on going to x2c-QZVPPall with added diffuse functions. Hf to Hg instead have cc-pwCVTZ-PP and cc-pwCVQZ-PP, with core potentials. The valence is correlated, with any shells just under it, and the rest is frozen. It isn't extrapolated to a complete basis.", "thermal_terms": "An ideal gas at 1 bar, of rigid rotors with PBE0-D3(BJ)'s unscaled harmonic vibrations. The entropy of modes under about 100 cm⁻¹ is damped by Grimme's formula. Only one conformer counts, so entropies and free energies of floppy molecules are rough. All the methods share these terms, and the spin–orbit shift.", "charges_and_bond_orders": "Intrinsic charges and spin populations come from the DFT code's own form of intrinsic atomic orbitals, and bond orders are Wiberg–Mayer indices in similar orbitals.", "spin_orbit_coupling": "Only degenerate radicals' first-order lowering is counted, from their PBE0 orbitals, or for a free atom from the DFT code's built-in PBE atom."}, "check_against_measurements": "This reaction counts as unchecked, as the check had too few cases like it. On 36 measured main-group bond enthalpies (nearly all to H, halogens or alkyls, and none of them to Ga or In), ωB97M-V is off by a mean of 10 kJ/mol (3.1%), and passes the marks that were set beforehand.", "check_of_the_search": "Of 139 random reactions that were searched again, with 2.5 times the effort and other random starts, 0 of 263 species and 2 of 32 saddles came out over 4 kJ/mol lower. The largest fall in a barrier was 41 kJ/mol (13%). The reaction enthalpies moved by a mean of 0.1 kJ/mol (0.04%). That leaves out 1 whose repeat hadn't ended.", "products_less_reactants": {"enthalpy_at_298_K_kJ_per_mol": {"ωB97M-V": 363.1, "PBE0-D3(BJ)": 335.4, "r²SCAN-D4": 322.1, "ωB97M(2)": 354.9, "CCSD(T)": 347.6}, "agreement": "The 5 values agree on its sign. They span 41 kJ/mol, or 11% of ωB97M-V's.", "its_parts_kJ_per_mol": {"ωB97M-V electronic energy": 375.4, "spin–orbit shift": 0.0, "PBE0-D3(BJ) zero-point energy": -15.9, "heating to 298 K": 3.5}, "PBE0-D3(BJ)_entropy_at_298_K_J_per_mol_K": 158, "ωB97M-V_Gibbs_energy_at_1_bar_kJ_per_mol": {"298 K": 316, "500 K": 282, "700 K": 249}, "D3(BJ)_dispersion's_part_of_PBE0's_value_kJ_per_mol": 5.9}, "the_broken_bond_in_PBE0-D3(BJ)": {"ligand": "Me", "distances_Å": {"Al–C": 1.956}, "bond_order": 0.83, "relaxed_force_constant_N_per_m": 228, "ligand's_intrinsic_charge_e": -0.38, "ligand's_Bader_charge_e": -0.76, "electronic_energy_to_part_the_unrelaxed_fragments_kJ_per_mol": 388, "their_relaxation_afterwards_kJ_per_mol": {"the rest": -1, "the ligand": -40}}, "ceilings_on_the_rate": {"method": "A rough ceiling, as no path was searched: the equilibrium constant, times the rate at which the two products would rejoin if every collision of hard spheres 5 Å across did so, and at most kT/h. A barrier to rejoining, a change of spin or the need to line up makes the real rate lower, perhaps by powers of ten. It's the forward rate alone, in the high-pressure limit, so a small molecule at a reactor's pressure can be far slower, and a surface far faster. The rates aren't checked against measurements, and an error of 10 kJ/mol changes one 8-fold at 300 °C. The methods share their entropies, whose error can be tenfold too, and isn't in the spread.", "200 °C": {"log10_of_the_rate_per_s": {"ωB97M-V": -21.6, "PBE0-D3(BJ)": -18.6, "r²SCAN-D4": -17.1, "ωB97M(2)": -20.7, "CCSD(T)": -19.9}, "spread_across_methods_in_powers_of_ten": 4.5, "in_ωB97M-V": {"set_by": "the products' parting", "ΔH_kJ_per_mol": 363, "log10_of_the_prefactor_of_exp(−ΔH/RT)_per_s": 18.4}}, "300 °C": {"log10_of_the_rate_per_s": {"ωB97M-V": -14.6, "PBE0-D3(BJ)": -12.1, "r²SCAN-D4": -10.9, "ωB97M(2)": -13.9, "CCSD(T)": -13.2}, "spread_across_methods_in_powers_of_ten": 3.7, "in_ωB97M-V": {"set_by": "the products' parting", "ΔH_kJ_per_mol": 362, "log10_of_the_prefactor_of_exp(−ΔH/RT)_per_s": 18.4}}, "400 °C": {"log10_of_the_rate_per_s": {"ωB97M-V": -9.7, "PBE0-D3(BJ)": -7.6, "r²SCAN-D4": -6.5, "ωB97M(2)": -9.1, "CCSD(T)": -8.5}, "spread_across_methods_in_powers_of_ten": 3.2, "in_ωB97M-V": {"set_by": "the products' parting", "ΔH_kJ_per_mol": 361, "log10_of_the_prefactor_of_exp(−ΔH/RT)_per_s": 18.3}}}, "species": [{"species": "AlMe2(NEt2)", "name": "(diethylamido)dimethylaluminium", "formula": "C6H16AlN", "spin": "singlet", "starts_relaxed": {"by the learned potential": 32, "by DFT, until clearly higher": 3}, "in_PBE0-D3(BJ)": {"bonds_to_the_centre": [{"ligand": "Me", "count": 2, "distances_Å": {"Al–C": 1.956}, "bond_order": 0.83, "relaxed_force_constant_N_per_m": 228, "ligand's_intrinsic_charge_e": -0.38}, {"ligand": "NEt2", "count": 1, "distances_Å": {"Al–N": 1.782}, "bond_order": 0.93, "relaxed_force_constant_N_per_m": 368, "ligand's_intrinsic_charge_e": -0.36}], "angles_degrees": {"C–Al–C": [125], "C–Al–N": [118]}, "centre's_charge_e": {"intrinsic": 1.13, "Bader": 2.33}, "dipole_moment_D": 0.31, "highest_filled_level_eV": -6.12, "orbital_gap_eV": 5.76, "zero_point_energy_kJ_per_mol": 551.7, "entropy_at_298_K_J_per_mol_K": 464, "strongest_harmonic_infrared_bands_[cm⁻¹,km/mol]": [[711, 105], [747, 129], [1216, 151], [3006, 91], [3121, 174]], "atoms_Å": "Al 0.000 0.000 0.000; C -1.043 -1.108 1.229; H -1.715 -1.789 0.698; H -1.650 -0.505 1.907; H -0.390 -1.732 1.848; C 0.197 1.941 0.147; H -0.196 2.322 1.093; H 1.243 2.251 0.074; H -0.340 2.456 -0.656; C 3.147 -0.262 -2.084; C 1.650 -0.104 -2.311; N 0.832 -0.816 -1.348; C 0.744 -2.245 -1.573; C -0.196 -2.635 -2.705; H 3.427 0.133 -1.105; H 3.452 -1.309 -2.122; H 3.716 0.276 -2.847; H 1.399 0.960 -2.266; H 1.404 -0.422 -3.332; H 0.399 -2.724 -0.651; H 1.739 -2.664 -1.768; H 0.106 -2.184 -3.652; H -0.209 -3.719 -2.845; H -1.214 -2.305 -2.487"}}, {"species": "AlMe(NEt2)", "name": "(diethylamido)(methyl)aluminium", "formula": "C5H13AlN", "spin": "doublet", "⟨S²⟩_in_ωB97M-V": 0.752, "starts_relaxed": {"by the learned potential": 36, "by DFT, until clearly higher": 3}, "in_PBE0-D3(BJ)": {"bonds_to_the_centre": [{"ligand": "Me", "count": 1, "distances_Å": {"Al–C": 1.973}, "bond_order": 0.88, "relaxed_force_constant_N_per_m": 202, "ligand's_intrinsic_charge_e": -0.36}, {"ligand": "NEt2", "count": 1, "distances_Å": {"Al–N": 1.788}, "bond_order": 0.98, "relaxed_force_constant_N_per_m": 357, "ligand's_intrinsic_charge_e": -0.35}], "angles_degrees": {"C–Al–N": [118]}, "centre's_charge_e": {"intrinsic": 0.71, "Bader": 1.53}, "centre's_intrinsic_spin_population": 0.86, "dipole_moment_D": 0.71, "highest_filled_level_eV": -5.16, "orbital_gap_eV": 3.32, "zero_point_energy_kJ_per_mol": 457.6, "entropy_at_298_K_J_per_mol_K": 427, "strongest_harmonic_infrared_bands_[cm⁻¹,km/mol]": [[1055, 75], [1215, 77], [3004, 90], [3047, 69], [3124, 123]], "atoms_Å": "Al 0.000 0.000 0.000; C 1.451 1.274 -0.406; H 1.187 1.882 -1.276; H 1.657 1.947 0.428; H 2.373 0.733 -0.642; C -2.672 -2.005 -1.995; C -1.478 -2.179 -1.070; N -0.426 -1.198 -1.257; C 0.264 -1.260 -2.533; C 1.095 -2.518 -2.735; H -3.444 -2.742 -1.763; H -3.103 -1.008 -1.881; H -2.400 -2.137 -3.044; H -1.823 -2.105 -0.033; H -1.084 -3.198 -1.178; H 0.922 -0.389 -2.607; H -0.449 -1.162 -3.363; H 1.835 -2.621 -1.938; H 0.478 -3.418 -2.738; H 1.622 -2.478 -3.691"}}, {"species": "Me", "name": "methyl radical", "formula": "CH3", "smiles": "[CH3]", "spin": "doublet", "⟨S²⟩_in_ωB97M-V": 0.753}], "run_times": ["search over shapes, conformers and spins, with the learned potential OrbMol-v2, 3 runs (4 to 24 atoms): 14 to 209 s each on 4 vCPUs (AMD EPYC).", "PBE0-D3(BJ) relaxations and vibrations, in the DFT code, 2 runs (20 to 24 atoms): 151 to 273 s each on 8 vCPUs (AMD EPYC).", "single points in four functionals, with PBE0's charges and bond orders, in the DFT code, 2 runs (20 to 24 atoms): 77 to 91 s each on 8 vCPUs (AMD EPYC).", "PBE0-D3(BJ) relaxations and vibrations, in the DFT code (4 atoms): 14 s on 4 vCPUs (Intel Xeon).", "single points in four functionals, with PBE0's charges and bond orders, in the DFT code (4 atoms): 15 s on 4 vCPUs (AMD EPYC).", "CCSD(T) in a triple-zeta basis, and MP2 in a quadruple-zeta one, in the DFT code, 2 runs (20 to 24 atoms): 264 to 514 s each on 32 vCPUs (AMD EPYC).", "CCSD(T) in a triple-zeta basis, and MP2 in a quadruple-zeta one, in the DFT code, in which at least one calculation stopped for want of memory (20 atoms): 194 s on 16 vCPUs (AMD EPYC).", "CCSD(T) in a triple-zeta basis, and MP2 in a quadruple-zeta one, in the DFT code (4 atoms): 4 s on 4 vCPUs (AMD EPYC).", "PBE0-D3(BJ) single points of the two unrelaxed fragments, in the DFT code (20 atoms): 9 s on 8 vCPUs (AMD EPYC)."]}